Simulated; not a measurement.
{"formula": "RuO4", "space_group": "P-43n", "property": "orbital make-up of the electronic states", "method": {"name": "r²SCAN+rVV10, with Löwdin's projections of the states", "program": "our DFT code", "known_error": "In our tests on 61 crystals, our DFT code and VASP agreed within 0.05 eV on a centre and 1 point on a share nine times in ten, but another choice of orbitals often changes a share by 10 to 60% of itself, and typically moves a centre by 0.1 eV, or by 0.3 for an early metal's d and 0.7 for a metal's p."}, "notes": ["Our DFT code projects the states on free atoms' orbitals, made orthogonal by Löwdin's method, and our own script averages over energy, so counts and shares are approximate.", "A shell's centre is the mean energy of the middle 80% of its filled states, over all its element's atoms, and its marks are the means around their 10% and 90% points. Its count includes its share of the bonds, so a formally empty shell has one too.", "What a shell has below the lowest energy that is counted, as in the 2s bands of N, O and F, is left out, so its count can be short.", "Energies are from the valence-band top, and states are counted down to −12 eV. A shell may have gaps between its marks, so its centre is a mean and needn't be a level. Weight in a distant band can pull a mark far out, and the centre too.", "The shares of the highest filled and the lowest empty state are means over any states that are degenerate with them. Those within 0.3 eV can differ, since a flatter band nearby can outweigh that state.", "The rest of the states lies in shells that aren't named, such as most elements' outer s, or in no orbital, as between the atoms. Most metals' empty p shells aren't projected on, so their neighbours' counts and shares take in part of that weight.", "The remaining notes are on the crystal's structure and ground state.", "In a crystal of molecules, the gap in r²SCAN+rVV10 was typically 35 to 45% narrower than by G₀W₀ in our tests."], "values": {"filled_shells": {"Ru 4d": {"electrons_per_atom": 5.0, "centre_eV": -4.94, "lower_mark_eV": -5.4, "upper_mark_eV": -4.6}, "O 2p": {"electrons_per_atom": 4.5, "centre_eV": -1.76, "lower_mark_eV": -5.1, "upper_mark_eV": -0.2}}, "shares_within_0.3_eV_of_the_valence_band_top_percent": {"O 2p": 99, "the rest": 1}, "shares_within_0.3_eV_of_the_conduction_band_bottom_percent": {"O 2p": 59, "Ru 4d": 38, "the rest": 3}, "shares_of_the_highest_filled_state_percent": {"O 2p": 99, "the rest": 1}, "shares_of_the_lowest_empty_state_percent": {"O 2p": 57, "Ru 4d": 39, "the rest": 4}}, "structure": {"cell": {"a": 8.308}, "sites": [["Ru", "2a", 0, 0, 0], ["Ru", "6c", 0.25, 0.5, 0], ["O", "8e", 0.117, 0.117, 0.117], ["O", "24i", 0.1164, 0.3664, 0.3819]], "relaxed_in": "r²SCAN+rVV10", "starting_structure": "a calculated one from the Materials Project"}, "ground_state": {"method": "r²SCAN+rVV10", "program": "our DFT code", "energy_above_hull_meV_per_atom": 88, "magnetic_order": "none"}, "run_times": {"this_property": ["Our DFT code, r²SCAN+rVV10 single point with density of states (40 atoms, 3×3×3 k-mesh, 7×7×7 k-mesh for the density of states): 77 s on 16 vCPUs (Intel Xeon)."]}}